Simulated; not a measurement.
{"formula": "C6H12CaCoO12", "space_group": "C2/c", "property": "Bader charges", "method": {"name": "r²SCAN+U+rVV10 (U = 2.3 eV on Co), with Bader's analysis of the density", "program": "our DFT code", "known_error": "In our tests on over 100 crystals, our DFT code's and VASP's mean charges of an element differed by 0.01 e in the median, and by about 0.3 e at most, in perchlorates, where our DFT code's match a calculation with all the electrons."}, "notes": ["Sites are numbered by element in the order of the structure's list, and are given only where an element's atoms differ by 0.05 e or more.", "A Bader charge is not an oxidation state: in a salt it's usually smaller, and in an alloy it also counts how the atoms share the space.", "Our own script averages the atoms' charges, and gives any maximum of the density on a bond between two like atoms of a non-metal or metalloid to those atoms.", "The remaining notes are on the crystal's structure and ground state.", "In our tests on oxides, the gap in r²SCAN with a U missed measured ones by 0.5 eV on average, and was about as often too wide as too narrow.", "r²SCAN+U+rVV10 can choose the wrong magnetic order, or give one to a crystal that really has none."], "caution": "The crystal's structure or ground state is in some doubt; see the notes after the results.", "values": {"mean_charges_e": {"Ca": 1.66, "Co": 1.5, "H": 0.45, "C": 1.12, "O": -1.28}, "charges_of_unlike_sites_e": {"H1": 0.64, "H2": 0.63, "H3": 0.09, "H4": 0.62, "H5": 0.61, "H6": 0.12, "C1": 1.7, "C2": 1.71, "C3": -0.06, "O1": -1.27, "O2": -1.25, "O3": -1.26, "O4": -1.3, "O5": -1.29, "O6": -1.28}, "mean_basin_volumes_Å3": {"Ca": 11.5, "Co": 9.2, "H": 3.0, "C": 6.3, "O": 15.8}}, "structure": {"cell": {"a": 13.431, "b": 7.531, "c": 12.992, "beta": 119.92}, "sites": [["Ca", "4e", 0, 0.1222, 0.25], ["Co", "4c", 0.25, 0.25, 0], ["H", "8f", 0.0385, 0.1926, 0.9721], ["H", "8f", 0.1027, 0.2982, 0.092], ["H", "8f", 0.111, 0.3843, 0.623], ["H", "8f", 0.1489, 0.3282, 0.4507], ["H", "8f", 0.1661, 0.1404, 0.5092], ["H", "8f", 0.251, 0.339, 0.7395], ["C", "8f", 0.1255, 0.1712, 0.7376], ["C", "8f", 0.1572, 0.4953, 0.2902], ["C", "8f", 0.161, 0.3523, 0.717], ["O", "8f", 0.0706, 0.0713, 0.6495], ["O", "8f", 0.1087, 0.2203, 0.4515], ["O", "8f", 0.1039, 0.2714, 0.0192], ["O", "8f", 0.1142, 0.352, 0.2367], ["O", "8f", 0.1509, 0.1192, 0.8412], ["O", "8f", 0.2, 0.4868, 0.9016]], "relaxed_in": "r²SCAN+U+rVV10 (U = 2.3 eV on Co)", "starting_structure": "a measured one from the Crystallography Open Database"}, "ground_state": {"method": "r²SCAN+U+rVV10", "program": "our DFT code", "energy_above_hull_meV_per_atom": 69, "magnetic_order": "antiferromagnetic", "kind_of_order_is_decided_in_this_method": false}, "notes_on_the_results": {"notes": ["The remaining notes are on the crystal's structure and ground state.", "The magnetic order is undecided, since the lowest states are too close to rank with confidence."]}, "run_times": {"this_property": ["Our DFT code, r²SCAN+U+rVV10 single point with Bader charges (64 atoms, 75 k-points, spin-polarised): 1.8 min on 16 vCPUs (AMD EPYC)."]}}